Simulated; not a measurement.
{"formula": "RbBa2IrO4", "space_group": "I4/mmm", "property": "band gap", "method": {"name": "HSE06, without phonons or spin–orbit coupling", "program": "dft", "known_error": "In our one test on a magnet of a 4d or 5d metal HSE06's gap was about 2 eV wider than the measured one, and in 44 magnetic insulators of 3d metals it missed by 0.7 eV on average."}, "notes": ["Whether the gap is direct is judged in the zone of the magnetic cell, which is twice as large as the crystal's primitive cell and folds its bands.", "Spin–orbit coupling, which is left out, may change this gap.", "The remaining notes are on the crystal's structure and ground state.", "The magnetic orders were compared without spin–orbit coupling, which is strong on Ir, and can change which is lowest.", "r²SCAN can choose the wrong magnetic order, or give one to a crystal that really has none."], "caution": "The crystal's structure or ground state is in some doubt; see the notes after the results.", "structure": {"cell": {"a": 6.422, "c": 7.168}, "sites": [["Rb", "2a", 0, 0, 0], ["Ba", "4d", 0, 0.5, 0.25], ["Ir", "2b", 0, 0, 0.5], ["O", "8h", 0.2844, 0.2844, 0]], "relaxed_in": "r²SCAN", "starting_structure": "a calculated one from the Alexandria database"}, "values": {"band_gap_eV": 1.9, "gap_type": "indirect", "least_direct_gap_eV": 2.0, "band_gap_with_spin_orbit_eV": null}, "ground_state": {"method": "r²SCAN", "program": "dft", "energy_above_hull_meV_per_atom": 44, "band_gap_eV": 0.64, "band_gap_with_spin_orbit_eV": 0.67, "magnetic_order": "antiferromagnetic"}, "notes_on_the_results": {"notes": ["HSE06 with spin–orbit coupling isn't set up here for magnets. The change that the coupling makes in r²SCAN would leave a gap of 1.93 eV, but what it does to this partly filled shell there needn't hold in HSE06.", "The remaining notes are on the crystal's structure and ground state.", "In its magnetic order, a distortion strains the crystal by up to 1.8% and shifts atoms by up to 0.03 Å, which is averaged out in the structure that is given."]}, "run_times": {"this_property": ["HSE06 single point with band energies (16 atoms, 32 k-points, bands at 1 k-point, spin-polarised): 20 s on 16 vCPUs (Intel Xeon)."]}}